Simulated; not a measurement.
{"formula": "BaCu2In", "space_group": "P6_3/mmc", "property": "Bader charges", "method": {"name": "r²SCAN, with Bader's analysis of the density", "program": "our DFT code", "known_error": "In our tests on over 100 crystals, our DFT code's and VASP's mean charges of an element differed by 0.01 e in the median, and by about 0.3 e at most, in perchlorates, where our DFT code's match a calculation with all the electrons."}, "notes": ["A Bader charge is not an oxidation state: in a salt it's usually smaller, and in an alloy it also counts how the atoms share the space.", "Our own script averages the atoms' charges, and gives any maximum of the density on a bond between two like atoms of a non-metal or metalloid to those atoms.", "Electrons between the atoms, as in an electride, count as an atom's unless the density has a maximum there."], "structure": {"cell": {"a": 4.522, "c": 11.36}, "sites": [["Ba", "2c", "1/3", "2/3", 0.25], ["Cu", "4f", "1/3", "2/3", 0.5292], ["In", "2a", 0, 0, 0]], "relaxed_in": "r²SCAN", "starting_structure": "a calculated one from the Alexandria database"}, "values": {"mean_charges_e": {"Ba": 1.2, "Cu": -0.45, "In": -0.31}, "mean_basin_volumes_Å3": {"Ba": 31.4, "Cu": 20.2, "In": 28.7}}, "ground_state": {"method": "r²SCAN", "program": "our DFT code", "energy_above_hull_meV_per_atom": 89, "magnetic_order": "none"}, "run_times": {"this_property": ["Our DFT code, r²SCAN single point with Bader charges (8 atoms, 605 k-points): 48 s on 4 vCPUs (Intel Xeon)."]}}